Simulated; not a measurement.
{"formula": "CsMnPO4", "space_group": "Pna2_1", "property": "effective masses", "method": {"name": "r²SCAN+U without spin–orbit coupling or phonons, as the bare bands' conductivity masses, averaged over each edge's carriers at 300 K", "program": "The DFT code and BoltzTraP2 26.3.1"}, "notes": ["A carrier's mass is the harmonic mean over directions.", "The distance to the next band is the least at one k-point, among the states within 0.1 eV of the edge.", "The moments are held in their order, which a real crystal may have lost at 300 K. Another order, even of nearly the same energy, can halve or double a heavy mass.", "Values are capped at 50 mₑ. A heavier mass is only rough, and the interpolation's noise can make it far too light.", "These masses can depend strongly on the U, and with the same U two codes differed by a quarter in one of our tests. Real carriers in such a crystal may hop as small polarons, which are left out.", "The remaining notes are on the crystal's structure and ground state.", "In our tests on oxides of divalent Mn or Ni, the gap in r²SCAN with a U was mostly too narrow, by up to 1.8 eV.", "r²SCAN+U can choose the wrong magnetic order, or give one to a crystal that really has none."], "caution": "Some of these results are doubtful; see the notes after them.", "structure": {"cell": {"a": 9.297, "b": 9.593, "c": 5.57}, "sites": [["Cs", "4a", 0.0044, 0.2154, 0], ["Mn", "4a", 0.18, 0.5808, 0.0115], ["P", "4a", 0.2007, 0.4141, 0.511], ["O", "4a", 0.036, 0.4082, 0.5053], ["O", "4a", 0.2404, 0.7752, 0.1082], ["O", "4a", 0.2514, 0.5331, 0.6778], ["O", "4a", 0.241, 0.9413, 0.7553]], "relaxed_in": "r²SCAN+U (U = 1.7 eV on Mn)", "starting_structure": "a guess, made by putting other elements into another crystal's structure, and relaxing or resizing it with learned potentials"}, "values": {"electron_mass_mₑ": 0.48, "electron_masses_by_direction_mₑ": {"along b": 0.47, "along c": 0.47, "along a": 0.52}, "electron_density_of_states_mass_mₑ": 0.48, "effective_density_of_conduction_states_at_300_K_per_cm3": 8.3e+18, "conduction_bottom_at": "Γ", "distance_to_the_next_conduction_band_of_its_spin_eV": 1.15, "hole_mass_mₑ": 8.4, "hole_masses_by_direction_mₑ": {"along c": 3.2, "along a": 30, "along b": "over 50"}, "hole_density_of_states_mass_mₑ": 8.9, "effective_density_of_valence_states_at_300_K_per_cm3": 6.6e+20, "valence_top_at": "Γ", "distance_to_the_next_valence_band_of_its_spin_eV": 0.0}, "ground_state": {"method": "r²SCAN+U", "program": "dft", "energy_above_hull_meV_per_atom": 0, "magnetic_order": "antiferromagnetic"}, "notes_on_the_results": {"notes": ["Holes, whose edge lies at Γ: 3.18 mₑ along c, 30.4 along a and 89 along b, with a harmonic mean of 8.36. Their density-of-states mass, with all bands and valleys, is 8.88 mₑ. At the edge's own wavevector, the next band of its spin lies 0.04 eV lower. Among the states within 0.1 eV of the edge, that vertical distance falls to zero."], "on_the_method": {"known_error": "We have no test on magnets or on bands as narrow as its holes', whose masses depend strongly on the functional and the U, and whose real carriers often hop as small polarons."}}, "run_times": {"this_property": ["r²SCAN+U single point with band energies, 6 runs (28 atoms, 90 k-points, spin-polarised): from 40 s (bands at 5 k-points) to 5.7 min (bands at 320 k-points) on 16 vCPUs (Intel Xeon), summing to 15 min.", "BoltzTraP2, band interpolation and Boltzmann transport (28 atoms, 14 bands, 521 irreducible k-points): 14 s on 4 vCPUs (Intel Xeon).", "Together these used 4.1 vCPU-hours."]}}